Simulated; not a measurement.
{"property": "capture of carriers at a defect's level", "host": "4H-SiC", "formula": "SiC", "space_group": "P6_3mc", "defect": "Cl on a site of C next to an interstitial H", "symbol": "Cl_C–H_i", "level": "(+2/+1)", "lies_on": "the quasi-cubic site of C", "series": ["Capture at the levels of Cl_C–H_i in 4H-SiC", "Capture at the (+2/+1) level of Cl_C in 4H-SiC, alone and with a neighbouring defect", "Capture at the (+2/+1) level of H_i in 4H-SiC, alone and with a neighbouring defect"], "method": "Every value is calculated by DFT, and not measured, in our plane-wave PAW DFT code. Each is under its method's name: the screened hybrid HSE06; DD-r²SCAN, which is r²SCAN with a share of 1/ε∞ = 0.151 of unscreened exact exchange; the middle-range hybrid HISS; or plain r²SCAN, whose gap is too narrow. The cell has 160 sites, on r²SCAN's lattice, with a shifted 2×2×2 k-mesh and smooth cutoffs centred on 480 eV (HSE06 and HISS) and 510 eV (DD-r²SCAN and r²SCAN). Each charge's start came from a search of many sites, shapes and spins in r²SCAN and HSE06, on an earlier build. HSE06 relaxed those starts. To find two states that a downhill path joins, one charge's structure is then given the other charge and relaxed. Each method relaxed both states at those spins, and followed each along the line through the minima, with closed shells kept unpolarised. Lower electronic states were searched for at both minima's structures, and not at the other points. The points take a looser SCF tolerance than the default, which moved a test's energy by under 0.2 meV. Where the carrier leaves its orbital on the defect, the difference of the two curves is extended as a straight line. Levels have Kumagai and Oba's correction (Phys. Rev. B 89, 195205), and count from that method's own band edges. The ions beyond the cell are added, as a second vibration that a point charge displaces, to the relaxation energies, Huang–Rhys factors, light, barriers and cross-sections. Cross-sections follow Alkauskas, Yan and Van de Walle (Phys. Rev. B 90, 075202), on each method's anharmonic curves. All take HSE06's electron–phonon coupling with the bands within 26 meV of the edge, uncorrected for the cell's charge, and a point charge's Sommerfeld factor at HSE06's harmonic mean mass. That analysis is by our own code. There is no spin–orbit coupling, dispersion term, vibrational entropy or narrowing of the gap by vibrations.", "lab_check": {"result": "This kind missed most of the marks that were set before it was compared with measurements. Only its levels passed. The figures are HSE06's, mostly for Si, Ge and GaN, and no gate oxide or silicon nitride was checked.", "levels": "Passed in HSE06 and DD-r²SCAN, and missed in the other two. 55 of 57 were found, and missed by 0.13 eV on average (10% of the gap), and by up to 0.67. DD-r²SCAN's missed by 0.13, HISS's by 0.18 and r²SCAN's by 0.28. Differences within a host missed by 0.14 eV, which is 90% of their mean size, though those over 0.2 eV had the right sign in 93% of pairs. The only three in oxides (Ga₂O₃ and ZnO) were all about 0.4 eV too shallow (34 to 71% of their depth). HSE06's gaps of GaN and AlN are 8% too narrow, and the other hybrids' 5 to 16% too wide. Oxides' gaps may be further off.", "relaxation_energies": "Missed. 20 were too large by 0.17 eV on average (53% of the measured mean), as an offset and not a factor, and the other hybrids' were larger still. In GaN about 0.07 eV of that comes from how the measured ones are defined. Changes within a host were good to 28%, and those over 0.1 eV had the right sign in 96% of pairs. Ten phonon energies were 37% too low, largely as they leave out the ions beyond the cell.", "light": "Missed. All 16 energies were too low, by 0.45 eV on average (17%; DD-r²SCAN's missed by 12% and HISS's by 11%) and by up to 1.3 in ZnO, though changes over 0.2 eV within a host all had the right sign. Ten widths in GaN were within 11% on average, but their order was unreliable.", "cross_sections": "Missed badly. 30 of 44 got a value. The 16 that release under three times their relaxation energy were off by a median factor of 10, and by up to 10⁵. The other 14 were off by a median factor of about 6,000, and by up to 10¹⁰ or more, nearly all too low, as were all 7 at attractive centres.", "barriers": "Missed. The cross-sections' own had a value for only 11, which missed by 0.02 eV on average, or as much as their size. Of the 16 classical barriers on the curves, 8 were under 0.1 eV, and the rest were 0.12 to 2.3 eV. So a high barrier or a small cross-section here doesn't show that the real capture is slow."}, "known_error": "A random sample, of 69 levels of 25 defects, was repeated in HSE06 in a cell about twice as large, at one k-point. In gaps over 2 eV the levels moved by 0.3% of the gap on average, the relaxation energies by 1.5% of their mean and the barriers by 5% of theirs. In narrower gaps those were 1.3%, 7% and 27%, the last mostly in a few cases. Cross-sections typically moved under twofold, but at worst by over 10⁵ (in Ge). By the later, fuller set of those repeats, about one in nine distances between the minima, and one in seven Huang–Rhys factors, moved by 10% or more. Searching 26 crossings in all coordinates changed their barriers by about 20% of their mean, and lowered 5 by over 0.1 eV. In a small cell, VASP's HSE06 repeated 172 sums of the two relaxation energies to 0.3% of their mean in the wider gaps, and to 0.5% in the narrower. In one more it ended in another electronic state, and was 55% higher. A barrier that rests on an extended curve is rough. Searching 61 defects again, with three times the random moves, found a lower state at 7 of their 183 stable charges (4%).", "definitions": "Q is the mass-weighted distance along the straight line from the higher charge's minimum (x = 0) to the lower's (x = 1). A charge's relaxation energy is its energy at the other's structure above its own minimum. Its phonon energy is from the cell's curvature along Q about that minimum, and its Huang–Rhys factor counts the phonons in its relaxation. A barrier on the curves is the least classical energy at which the two states meet, with the carrier at its band's edge. Tunnelling or a crossing off the line can make a real activation energy far lower, and a repulsive centre's field adds to it. Marcus's is (released − λ)²/4λ, for the mean relaxation energy λ, where the two are within twofold. A capture is inverted if it releases more than the final charge's relaxation energy. Light's energies are vertical ones, between the level and that band's edge. They're given where they lie in the gap and both charges keep the carrier on the defect, and don't show that it glows. A width is at half height, for a Gaussian. It takes one vibration along the line for all those in the cell, and so is narrower than they would give wherever soft and stiff ones both take part. A cross-section is for direct capture by many phonons alone, into one final structure, and is the coefficient over √(3kT/m), with the density-of-states mass. It leaves out capture through excited or hydrogen-like states, other vibrations, Auger capture and light, so a real one can be far larger. The carrier is taken to be in its band, though many oxides trap holes by themselves. A host's atom between the sites, with an empty site beside it, has sometimes just swung aside by about 1 Å, with its bonds whole. A small v is a vacancy.", "notes_with_values_in_HSE06_unless_they_name_another_method": ["Some of these results are doubtful; see the notes after them."], "band_gap_eV": {"HSE06": 3.14, "DD-r²SCAN": 3.5, "HISS": 3.68, "r²SCAN": 2.61}, "level_above_valence_band_eV": {"HSE06": 2.27, "DD-r²SCAN": 2.36, "HISS": 2.64, "r²SCAN": 1.8}, "distance_between_the_minima_u½Å": {"HSE06": 1.56, "DD-r²SCAN": 1.63, "HISS": 1.66, "r²SCAN": 1.54}, "longest_move_of_an_atom_Å": {"HSE06": 0.27, "DD-r²SCAN": 0.28, "HISS": 0.29, "r²SCAN": 0.26}, "part_of_each_relaxation_energy_from_ions_beyond_the_cell_eV": 0.09, "states": [{"charge": 2, "net_spin_μB": 0, "structure_in_HSE06": "One H lies between the sites, with 1 Si at 1.46 Å. One Cl lies on a 4-fold site of C, with 4 Si at 2.25 to 2.50 Å. Those two atoms are 3.97 Å apart.", "relaxation_energy_eV": {"HSE06": 0.68, "DD-r²SCAN": 0.76, "HISS": 0.8, "r²SCAN": 0.67}, "phonon_energy_meV": {"HSE06": 48, "DD-r²SCAN": 49, "HISS": 50, "r²SCAN": 48}, "Huang_Rhys_factor": {"HSE06": 13.0, "DD-r²SCAN": 15.0, "HISS": 15.0, "r²SCAN": 13.0}}, {"charge": 1, "net_spin_μB": 1, "structure_in_HSE06": "One H lies between the sites, with 1 Si at 1.47 Å. One Cl lies on a 4-fold site of C, with 4 Si at 2.21 to 2.52 Å. Those two atoms are 3.95 Å apart.", "relaxation_energy_eV": {"HSE06": 0.37, "DD-r²SCAN": 0.48, "HISS": 0.49, "r²SCAN": 0.37}, "phonon_energy_meV": {"HSE06": 41, "DD-r²SCAN": 44, "HISS": 45, "r²SCAN": 40}, "Huang_Rhys_factor": {"HSE06": 7.6, "DD-r²SCAN": 9.8, "HISS": 9.8, "r²SCAN": 7.8}}], "electron_capture": {"reaction": "Cl_C–H_i(+2) + e⁻ → Cl_C–H_i(+1)", "centre": "attractive", "energy_released_eV": {"HSE06": 0.87, "DD-r²SCAN": 1.14, "HISS": 1.04, "r²SCAN": 0.81}, "barrier_on_the_curves_eV": {"HSE06": "not found, as the level stops moving", "DD-r²SCAN": "not found, as the level stops moving", "HISS": "not found, as the level stops moving", "r²SCAN": "not found, as the level stops moving"}, "Marcus's_barrier_eV": {"HSE06": 0.06, "DD-r²SCAN": 0.11, "HISS": 0.06, "r²SCAN": 0.04}, "emitted_light_eV": {"HSE06": 0.5, "DD-r²SCAN": 0.66, "HISS": 0.55, "r²SCAN": 0.44}, "its_width_at_0_K_eV": {"HSE06": 0.27, "DD-r²SCAN": 0.27, "HISS": 0.27, "r²SCAN": 0.27}, "absorbed_light_that_frees_the_carrier_eV": {"HSE06": 1.54, "DD-r²SCAN": 1.9, "HISS": 1.85, "r²SCAN": 1.48}, "no_cross_section": "The curves give none."}, "hole_capture": {"reaction": "Cl_C–H_i(+1) + h⁺ → Cl_C–H_i(+2)", "centre": "repulsive", "energy_released_eV": {"HSE06": 2.27, "DD-r²SCAN": 2.36, "HISS": 2.64, "r²SCAN": 1.8}, "barrier_rests_on_an_extended_curve_in": "HSE06, DD-r²SCAN and HISS", "Marcus's_barrier_eV": {"HSE06": 1.47, "DD-r²SCAN": 1.21, "HISS": 1.52, "r²SCAN": 0.78}, "emitted_light_eV": {"HSE06": 1.6, "DD-r²SCAN": 1.6, "HISS": 1.83, "r²SCAN": 1.13}, "its_width_at_0_K_eV": {"HSE06": 0.46, "DD-r²SCAN": 0.48, "HISS": 0.49, "r²SCAN": 0.46}, "absorbed_light_that_frees_the_carrier_eV": {"HSE06": 2.64, "DD-r²SCAN": 2.85, "HISS": 3.13, "r²SCAN": 2.17}, "doubts_on_the_cross_section": "In HSE06 the capture releases over three times its relaxation energy, where one vibration gives far too little, and other routes usually take over.", "direct_multiphonon_cross_section_at_300_K_cm²": {"HSE06": "under 1e-24", "DD-r²SCAN": "under 1e-24", "HISS": "under 1e-24", "r²SCAN": 3.7e-23}, "in_HSE06": {"coupling_eV_per_u½Å": 0.0049, "coupling_taken_at": "Cl_C–H_i(+2)", "Sommerfeld_factor_at_300_K": 0.0028}}, "agreement_between_methods": {"the_level_lies": {"in the gap's upper half": "HSE06, DD-r²SCAN, HISS and r²SCAN"}, "the_electron's_capture_is": {"inverted": "HSE06, DD-r²SCAN, HISS and r²SCAN"}, "the_hole's_capture_is": {"inverted": "HSE06, DD-r²SCAN, HISS and r²SCAN"}, "range_of_λ_among_the_hybrids_as_percent_of_its_mean": 22}, "atoms_in_HSE06": {"orbital_that_takes_the_carrier": "By Löwdin's projections at x = 0.5 and one k-point, which can make like atoms differ, it has 33% on Si4 (mostly p), and 22% on the half of the atoms that is furthest from the defect.", "bonds_and_near_distances_that_change_most_Å_from_+2_to_+1": ["Si4–Cl1 2.250 → 2.518", "Si4–Si8 2.839 → 2.601", "Si4–Si9 2.848 → 2.613", "Si6–Cl1 2.313 → 2.243", "Si5–Cl1 2.251 → 2.211", "Si7–C7 1.901 → 1.871"], "columns": "atom | place at x = 0, in Å from the defect's middle | move to x = 1, in Å | moments at x = 0 and 1, in μB | Bader charges likewise", "nearest_atoms": ["Cl1 | 1.60 0.93 -0.71 | 0.00 0.00 0.00 | 0.00 0.03 | -0.91 -0.89", "H1 | -1.60 -0.93 0.71 | 0.01 0.00 -0.01 | 0.00 0.00 | -0.77 -0.77", "Si1 | -0.43 -0.25 0.15 | 0.02 0.01 -0.01 | 0.00 0.00 | 2.84 2.84", "Si2 | -3.04 0.02 -0.04 | 0.00 0.00 0.00 | 0.00 0.00 | 2.85 2.85", "Si3 | -1.50 -2.65 -0.04 | 0.00 0.00 0.00 | 0.00 0.00 | 2.85 2.85", "C1 | -3.04 0.05 1.87 | 0.00 0.00 0.00 | 0.00 0.00 | -2.82 -2.82", "C2 | -1.48 -2.66 1.87 | 0.00 0.00 0.00 | 0.00 0.00 | -2.82 -2.82", "C3 | -3.05 -1.76 -0.70 | 0.00 0.00 0.00 | 0.00 0.00 | -2.83 -2.84", "Si4 | 1.61 3.03 0.07 | 0.00 0.26 0.08 | 0.00 0.28 | 2.84 2.44", "Si5 | 3.43 -0.12 0.07 | -0.03 0.01 -0.02 | 0.00 0.01 | 2.84 2.85", "C4 | 0.07 0.04 1.90 | 0.00 0.00 0.00 | 0.00 0.00 | -2.83 -2.83", "Si6 | 1.61 0.93 -3.03 | 0.00 -0.01 0.07 | 0.00 0.01 | 2.85 2.86", "C5 | 0.08 -1.79 -0.71 | 0.00 -0.01 0.00 | 0.00 0.00 | -2.85 -2.85", "C6 | -1.51 0.97 -0.71 | 0.00 -0.01 0.00 | 0.00 0.00 | -2.85 -2.85", "C7 | 0.05 3.61 -0.68 | -0.04 0.00 -0.03 | 0.00 0.04 | -2.86 -2.92", "Si7 | 0.07 3.61 -2.58 | -0.01 -0.01 0.00 | 0.00 0.02 | 2.88 2.88", "Si8 | 0.05 5.41 -0.04 | 0.03 -0.02 0.00 | 0.00 0.08 | 2.85 2.83", "Si9 | 3.16 5.42 -0.04 | -0.03 -0.02 0.00 | 0.00 0.07 | 2.85 2.83"]}, "curves_in_HSE06": {"columns": "x | Q in u½Å | the cell's energy in eV above its own minimum, of Cl_C–H_i(+2) | of Cl_C–H_i(+1). Brackets mark a point that the curve leaves out, as one charge's electrons are changing their state there or before it, and a dash one that wasn't obtained.", "points": ["-0.90 | -1.40 | 0.637 | 0.978", "-0.47 | -0.74 | 0.161 | 0.510", "0.00 | 0.00 | 0.000 | 0.277", "0.25 | 0.39 | 0.040 | 0.187", "0.50 | 0.78 | 0.154 | 0.097", "0.75 | 1.17 | 0.337 | 0.027", "1.00 | 1.56 | 0.587 | 0.000", "1.58 | 2.47 | 1.428 | 0.192", "2.01 | 3.13 | 2.280 | 0.629", "2.45 | 3.82 | (3.419) | 1.419", "2.91 | 4.53 | (4.872) | 2.615"]}, "host_crystal": {"primitive_cell_Å": ["3.0779 0.0000 0.0000", "-1.5390 2.6655 0.0000", "0.0000 0.0000 10.0772"], "supercell_matrix": [[0, 4, 0], [2, -1, -1], [-5, -2, 0]], "nearest_image_Å": 12.3, "means_over_directions_in_r²SCAN": {"optical_permittivity": 6.64, "static_permittivity": 10.0, "mean_longitudinal_optical_phonon_meV": 121}, "masses_of_one_band_and_valley_in_HSE06": {"electron": {"density_of_states": 0.35, "harmonic_mean": 0.34}, "hole": {"density_of_states": 1.6, "harmonic_mean": 0.68}}}, "notes_on_the_results": {"notes_with_values_in_HSE06_unless_they_name_another_method": ["In HSE06, DD-r²SCAN, HISS and r²SCAN the level stops moving along the line before it reaches the conduction band. An excited state, which an extended curve may follow, or other motions could still take it there, so this doesn't show that electrons are captured slowly.", "In HSE06, DD-r²SCAN, HISS and r²SCAN the carrier moves to other atoms on the way to the conduction band, and the curves follow it. Its first orbital might still reach the band.", "In r²SCAN part of the carrier's orbital lies far from the defect's middle, so its values may depend on the cell's size."]}, "run_times": ["HSE06 relaxation and search for lower electronic states in our DFT code, 3 runs (161 atoms): 26 to 34 s each on one H100.", "HSE06 in our DFT code: both charges' relaxations, the points of both curves, and the searches for lower electronic states (161 atoms): 195 s on one H100.", "HSE06 relaxation of the perfect supercell, and band edges in the primitive cell, in our DFT code (160 atoms): 14 s on one H200.", "HSE06 electron–phonon couplings with the band edges in our DFT code (161 atoms): 167 s on one H100.", "DD-r²SCAN in our DFT code: both charges' relaxations, the points of both curves, and the searches for lower electronic states (161 atoms): 254 s on one H100.", "DD-r²SCAN relaxation of the perfect supercell, and band edges in the primitive cell, in our DFT code (160 atoms): 15 s on one H200.", "HISS in our DFT code: both charges' relaxations, the points of both curves, and the searches for lower electronic states (161 atoms): 224 s on one H100.", "HISS relaxation of the perfect supercell, and band edges in the primitive cell, in our DFT code (160 atoms): 38 s on one H200.", "r²SCAN in our DFT code: both charges' relaxations, the points of both curves, and the searches for lower electronic states (161 atoms): 1,333 s on 32 vCPUs (AMD EPYC 9755).", "r²SCAN relaxation of the perfect supercell, and band edges in the primitive cell, in our DFT code (160 atoms): 17 s on 32 vCPUs (AMD EPYC)."]}